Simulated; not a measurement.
{"formula": "CaZnSn", "space_group": "P6_3/mmc", "property": "surface energy and work function", "of": {"face": "(1 1 -2 4)", "termination": "CaZnSn, with CaZnSn at 1.54 Å beneath it as cut"}, "method": {"name": "r²SCAN on a slab", "program": "dft", "known_error": "In our r²SCAN tests, work functions were 0.2 eV too low on average and up to 0.7 (37 faces of 16 crystals), and five elements' mean surface energies within 21% of measurement; compounds' are untested."}, "notes": ["The surface stress is rough: in our test on one face of a metal, it went from 0.8 to 1.9 N/m with the mesh and the thickness.", "The cut breaks 12.3 Ca–Sn (3.36 Å), 12.3 Ca–Zn (3.36 Å) and 4.1 Zn–Sn (2.62 Å) bonds per nm², for the two new faces together.", "The slab is bare and stoichiometric. A learned potential (PET-OMat) chose its cut and starting positions, from which r²SCAN relaxed it, with its middle held. A reconstruction may have been missed, and no other thickness was tried.", "The values leave out spin–orbit coupling.", "The remaining notes are on the crystal's structure and ground state.", "A real form can lie above another if it is made at high pressure or temperature. DFT can also misrank two forms, as r²SCAN puts rutile above anatase, and hcp Co above bcc."], "caution": "Some of these results are doubtful; see the notes after them.", "values": {"surface_energy_J_per_m2": 0.82, "work_function_eV": null, "tensile_surface_stress_averaged_over_directions_N_per_m": 0.6, "outer_atoms_move_out_from_slab_middle_A": {"Zn": -0.24, "Sn": 0.31, "Ca": -0.11}}, "structure": {"cell": {"a": 4.538, "c": 8.436}, "sites": [["Ca", "2a", 0, 0, 0], ["Zn", "2c", "1/3", "2/3", 0.25], ["Sn", "2d", "1/3", "2/3", 0.75]], "relaxed_in": "r²SCAN", "starting_structure": "a calculated one from the Materials Project", "slab": {"atoms": 42, "thickness_A": 10.8, "surface_cell": {"a": 7.86, "b": 12.39, "gamma": 90.0}}}, "ground_state": {"method": "r²SCAN", "program": "dft", "energy_above_hull_meV_per_atom": 24, "magnetic_order": "none"}, "notes_on_the_results": {"notes": ["The crystal has next to no gap, but the slab has one of 0.30 eV, and its Fermi level is taken at the middle of that. So its levels are unreliable, and aren't given as values.", "Relaxed in a learned potential, the crystal itself gains a little by distorting, which may have lowered this surface energy by up to 0.04 J/m².", "The remaining notes are on the crystal's structure and ground state.", "The crystal lies 24 meV per atom above another structure of this formula, a measured one (COD 1527393) in space group P6_3mc."]}, "run_times": {"this_property": ["The learned potential PET-OMat, first guess at the structure, which DFT may not use (6 atoms): 11 s on 4 vCPUs (AMD EPYC).", "The learned potential PET-OMat, screening and relaxations of candidate slabs, 4 runs (at most 112 atoms): from 22 s (1 face) to 3.5 min (13 faces) on 16 vCPUs (Intel Xeon), summing to 5.5 min.", "r²SCAN relaxation in a fixed cell, 4 runs (cell with vacuum): from 21 s (12 atoms, 64 k-points, 5 steps) to 55 s (24 atoms, 40 k-points, 8 steps) on 16 vCPUs (AMD EPYC), summing to 2.8 min.", "r²SCAN single point, 3 runs (cell with vacuum): from 41 s (24 atoms, 84 k-points) to 46 s (42 atoms, 35 k-points) on 16 vCPUs (AMD EPYC), summing to 2.2 min.", "r²SCAN single point, 4 runs: from 15 s (6 atoms, 1,152 k-points) to 51 s (6 atoms, 1,428 k-points) on 4 vCPUs (AMD EPYC), summing to 2.6 min.", "r²SCAN single point with band energies (42 atoms, 35 k-points, bands at 14 k-points, cell with vacuum): 91 s on 16 vCPUs (AMD EPYC).", "r²SCAN relaxation in a fixed cell (24 atoms, 40 k-points, cell with vacuum, 6 steps): 2.1 min on 4 vCPUs (Intel Xeon Platinum 8488C).", "r²SCAN single point, 2 runs: 42 s (12 atoms, 672 k-points) and 2.0 min (24 atoms, 84 k-points, cell with vacuum) on 4 vCPUs (Intel Xeon).", "Together these used 3.7 vCPU-hours.", "These runs were for 5 cuts of its faces together."]}}